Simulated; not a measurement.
{"property": "XPS core-level shifts at a defect", "host": "silicon", "formula": "Si", "space_group": "Fd-3m", "defect": "Pt on a site of Si next to a vacancy of Si", "symbol": "Pt_Si–v_Si(-2)", "charge": -2, "series": ["Core-level shifts of the host's atoms around a guest on a site of Si next to a vacancy of Si in silicon"], "method": "Every value is calculated by DFT, and not measured, in the plane-wave PAW program VASP 6.6.1. The cell has 216 sites, on a lattice from r²SCAN in our DFT code, with one mean-value k-point, a cutoff of 320 eV and the PAW files Pt and Si_GW. The start is the lowest state of this charge in an earlier search of many sites, shapes and spins, in r²SCAN and HSE06. Its relaxation is in the meta-GGA r²SCAN, as a closed shell. That state's bonds, charges and core levels are used to choose at most three atoms, within 5.5 Å of the defect. On that structure, r²SCAN, the screened hybrid HSE06 and the GGA PBEsol give each one's binding energy as the difference of two total energies (ΔSCF), without and with a whole core hole. Its electron leaves the cell, the valence electrons relax, and the atoms and the other core electrons are held. The hole has no spin, and there is no spin–orbit coupling. Such an energy holds a constant of the PAW file, so only its shift is given, from a reference in the same supercell. Our own code aligns each cell with the perfect one by its far atoms' core levels, and takes out the potential of a charged defect's images, as Kumagai and Oba's point charges (Phys. Rev. B 89, 195205) in the crystal's calculated static permittivity. The warm-ups start from neutral atoms' density, which in a charged cell draws a harmless warning from VASP's mixer (BRMIX).", "definitions": "A positive shift is to a higher binding energy. It's that between two peaks of one sample, with one Fermi level, in the limit of few defects. A defect that moves the Fermi level also moves all the peaks together, which isn't counted. A charged defect's own potential is counted, with no screening by free carriers or by a nearby defect of the other sign. The initial-state part is from the Kohn–Sham core level in the ground state, and the screening part is the rest, which is negative where the electrons screen the hole better than at the reference. The final state is the one that an SCF with a closed shell reached, and there are no satellites, widths or intensities. Few atoms lie beside a dilute defect, so a shift doesn't show that its peak could be seen. A small v is a vacancy.", "lab_check": "This method missed its lab check, whose mark was a mean miss of 25%. On 36 shifts of a host's atom with one or two known bonds changed, r²SCAN's mean miss was 0.63 eV, or 56% of the measured shifts' mean size (59% in HSE06 and 52% in PBEsol). Of the 34 that were measured at 0.3 eV or more, it gave 33 the right sign and 1 almost no shift, but it gave the smaller shift of Si–H in silicon the wrong sign. All are lines of O, C, Si, Ge or As, so no metal's line was checked, and none was measured at a lone defect in a bulk crystal. They are of the same bond at a surface, at an interface or in a film, where its strain, screening and charge differ. Our shift was too large in 13 of the 14 where our defect was charged (mostly O–H), and too small in 15 of the 22 where it was neutral. On 6 shifts between two forms of a guest, mostly in heavily doped or implanted samples, r²SCAN's mean miss was 2.55 eV (89%), with every sign right. Most of that miss is from two shifts in SiO₂ between forms of opposite charge, which it made about 2.5 times too large.", "known_error": "In our tests in r²SCAN, a cell about twice as large moved 35 shifts at 16 charged defects by a mean 0.02 eV (1.5% of their mean size) and at most 0.08, and 12 shifts at 6 neutral ones by a mean 0.04 eV (6%) and at most 0.15, at a deep defect in silicon. A cutoff of 600 eV with harder PAW files for the light elements moved 20 shifts by a mean 0.01 eV (0.7%). Like atoms' core levels in the perfect cells differ by up to 0.04 eV, and mostly by under 0.01, so a shift of under 0.1 eV means little. Searching 61 defects again, with three times the random moves, found a lower state at 7 of their 183 stable charges (4%).", "notes": ["Of the reference Pt_Si(0): In the search for starts, another spin was too close to this closed shell to tell which is lower.", "With one k-point, atoms that should be alike beside a deep defect in silicon can differ in their places and shifts, and the most shifted of them is the one given. ", "In our tests on a few gas molecules, the frozen core of this PAW file for Si made Si 2p shifts about 10% larger than all-electron ΔSCF's in PySCF with bonds to F or Cl, and about 20% with bonds to O."], "lines": [{"line": "Pt 4f", "atom": "Pt1", "which": "the defect's own Pt", "neighbours_in_r²SCAN": "6 Si at 2.56 Å", "against": "the line of Pt_Si(0) in the same crystal", "no_value": {"r²SCAN": "Its reference gave no value. With the core hole, the far atoms feel about half of the usual charge or less, by a rough test of ours. So unless a filled defect level is only polarised, the valence band may have given the defect much of an electron, leaving a hole spread over the cell, whose energy this cell can't give."}}, {"line": "Si 2p", "atom": "Si2", "which": "the Si whose bonds the defect changes most, or one of several such, which is on or near a site of its own, 2.0 Å from the nearest part of the defect", "neighbours_in_r²SCAN": "3 Si at 2.37 to 2.46 Å and 1 Pt at 2.56 Å", "against": "the line of Si in the perfect crystal", "shift_eV": {"r²SCAN": -0.53, "HSE06": -0.5, "PBEsol": -0.47}, "agreement_between_methods": "The three methods agree on the sign. They span 0.06 eV, or 12% of their mean size.", "parts_in_r²SCAN_eV": {"initial_state": -0.36, "screening": -0.17}, "alignment_and_images_included_in_r²SCAN_eV": -0.46, "reference_sites_in_r²SCAN": [{"neighbours": "4 Si at 2.36 Å"}]}, {"line": "Si 2p", "atom": "Si16", "which": "of the Si at and around the defect, the one with the largest initial-state shift, which is on or near a site of its own, 3.8 Å from the nearest part of the defect", "neighbours_in_r²SCAN": "4 Si at 2.34 to 2.37 Å", "against": "the line of Si in the perfect crystal", "shift_eV": {"r²SCAN": -0.7, "HSE06": -0.71, "PBEsol": -0.66}, "agreement_between_methods": "The three methods agree on the sign. They span 0.05 eV, or 7% of their mean size.", "parts_in_r²SCAN_eV": {"initial_state": -0.67, "screening": -0.03}, "alignment_and_images_included_in_r²SCAN_eV": -0.45, "reference_sites_in_r²SCAN": [{"neighbours": "4 Si at 2.36 Å"}]}], "structure_in_r²SCAN": {"shape": "One Pt lies between the sites, with 6 Si at 2.56 Å. A 4-fold site of Si is empty, 1.18 Å from the Pt. A 4-fold site of Si is empty, 1.18 Å from the Pt. The two empty sites are 2.36 Å apart.", "largest_force_eV_per_Å": 0.02, "triplet_above_the_closed_shell_at_this_structure_and_k_point_eV": 1.11, "nearest_and_most_shifted_atoms": {"columns": "atom, x, y and z (Å from the defect's middle), and initial-state shift (eV; Pt 4f and Si 2p) from its own site in the perfect crystal, or for one of the defect's own atoms from its reference", "rows": ["Pt1 0.000 0.000 0.000 -0.35", "Si2 -0.666 -1.748 1.748 -0.36", "Si3 0.667 1.747 -1.747 -0.36", "Si4 -1.748 1.753 0.666 -0.36", "Si5 -1.748 -0.666 -1.753 -0.36", "Si6 1.748 0.666 1.753 -0.36", "Si7 1.748 -1.753 -0.666 -0.36", "Si8 -0.605 3.233 -3.233 -0.38", "Si9 0.606 -3.233 3.234 -0.38", "Si10 3.235 -0.603 3.235 -0.37", "Si11 3.235 -3.235 0.603 -0.37", "Si12 -3.236 3.235 -0.603 -0.37", "Si13 -3.236 0.603 -3.235 -0.37", "Si14 -2.036 -3.368 0.689 -0.67", "Si15 -2.036 -0.689 3.368 -0.67", "Si16 2.037 3.368 -0.689 -0.67", "Si17 2.037 0.689 -3.368 -0.67", "Si18 3.371 -0.695 -2.037 -0.67", "Si19 0.692 -3.372 -2.040 -0.67", "Si20 -0.692 3.372 2.041 -0.67", "Si21 -0.692 -2.041 -3.372 -0.67"]}, "references": {"Pt_Si(0)": "One Pt lies on a 4-fold site of Si, with 4 Si at 2.33 to 2.35 Å."}, "primitive_cell_Å": ["0.0000 2.7221 -2.7221", "-2.7221 -2.7221 0.0000", "0.0000 2.7221 2.7221"], "supercell_matrix": [[-3, -6, -3], [-3, 0, 3], [-3, 0, -3]], "nearest_image_Å": 16.3}, "run_times": ["r²SCAN relaxation in VASP, with core levels and a triplet's single point, 2 runs (215 to 216 atoms): 749 to 1,076 s each on 16 vCPUs (AMD EPYC, Intel Xeon).", "r²SCAN relaxation of the perfect cell in VASP, with core levels and Bader charges (216 atoms): 466 s on 16 vCPUs (AMD EPYC).", "r²SCAN single point in VASP, and its Bader charges in critic2 (216 atoms): 447 s on 16 vCPUs (Intel Xeon).", "r²SCAN single points without a core hole and with each, in VASP, from a semilocal warm-up, 3 runs (215 to 216 atoms): 386 to 1,270 s each on 16 vCPUs (AMD EPYC, Intel Xeon).", "HSE06 single point without a core hole, in VASP, from a semilocal warm-up, 2 runs (215 to 216 atoms): 1,251 to 1,434 s each on 16 vCPUs (AMD EPYC).", "HSE06 single point with a core hole, in VASP, from a semilocal warm-up, 3 runs (215 to 216 atoms): 870 to 1,650 s each on 16 vCPUs (AMD EPYC, Intel Xeon).", "PBEsol single points without a core hole and with each, in VASP, from a semilocal warm-up, 2 runs (215 to 216 atoms): 297 to 785 s each on 16 vCPUs (AMD EPYC).", "PBEsol single point without a core hole, in VASP, from a semilocal warm-up (216 atoms): 156 s on 16 vCPUs (AMD EPYC)."]}